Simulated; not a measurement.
{"formula": "Ba2Si", "space_group": "P-62m", "property": "Bader charges", "method": {"name": "r²SCAN, with Bader's analysis of the density", "program": "our DFT code", "known_error": "In our tests on over 100 crystals, our DFT code's and VASP's mean charges of an element differed by 0.01 e in the median, and by about 0.3 e at most, in perchlorates, where our DFT code's match a calculation with all the electrons."}, "notes": ["Sites are numbered by element in the order of the structure's list, and are given only where an element's atoms differ by 0.05 e or more.", "A Bader charge is not an oxidation state: in a salt it's usually smaller, and in an alloy it also counts how the atoms share the space.", "Our own script averages the atoms' charges, and gives any maximum of the density on a bond between two like atoms of a non-metal or metalloid to those atoms.", "Electrons between the atoms, as in an electride, count as an atom's unless the density has a maximum there."], "caution": "The crystal's structure or ground state is in some doubt; see the notes after the results.", "values": {"mean_charges_e": {"Ba": 1.07, "Si": -2.14}, "charges_of_unlike_sites_e": {"Ba1": 1.13, "Ba2": 1.01}, "mean_basin_volumes_Å3": {"Ba": 32.8, "Si": 49.1}}, "structure": {"cell": {"a": 8.743, "c": 5.197}, "sites": [["Ba", "3f", 0.4089, 0, 0], ["Ba", "3g", 0.7378, 0, 0.5], ["Si", "1a", 0, 0, 0], ["Si", "2d", "1/3", "2/3", 0.5]], "relaxed_in": "r²SCAN", "starting_structure": "a calculated one from the Alexandria database"}, "ground_state": {"method": "r²SCAN", "program": "our DFT code", "energy_above_hull_meV_per_atom": 34, "magnetic_order": "none"}, "notes_on_the_results": {"notes": ["The remaining notes are on the crystal's structure and ground state.", "The crystal lies 34 meV per atom above another structure of this formula, one from the Materials Project in space group Pnma.", "The ground state's bands, in r²SCAN, touch or overlap only slightly, and that functional can close a real gap."]}, "run_times": {"this_property": ["Our DFT code, r²SCAN single point with Bader charges (9 atoms, 175 k-points): 26 s on 4 vCPUs (Intel Xeon)."]}}